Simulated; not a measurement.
{"formula": "LaB4", "space_group": "P4/mbm", "property": "relaxed structure and ground state", "method": {"name": "HSEsol", "program": "dft", "in_general": "The crystal is relaxed with density functional theory in a plane-wave PAW code, using HSEsol, a hybrid of PBEsol with a quarter of exact exchange at short range, with spin. DFT starts from a learned potential's guess (PET-MAD or PET-OMat) where that lies near the starting structure, and from the starting structure too where the guess goes far. A few collinear magnetic orders are tried wherever a moment survives, and the relaxation keeps the starting symmetry unless such an order lowers it. All this is at 0 K, for perfectly ordered crystals, without zero-point energy, spin–orbit coupling, a Hubbard U or long-range dispersion forces. Here r²SCAN relaxes each crystal first and searches its magnetic orders. HSEsol then relaxes it again on a coarser k-mesh, and its energy is corrected to the usual mesh by the change that r²SCAN shows between the two. In HSE06, where we tested it, that leaves an error of about 2 meV per atom in an insulator, and up to 20 in a metal. Where both functionals give a crystal no moments and a gap of over 0.15 eV, and r²SCAN shows that the coarser mesh displaces its structure, that is corrected in the same way.", "caveats": ["HSEsol keeps HSE06's screening length, which HSE06's authors chose partly by its agreement with 13 solids' measured band gaps."]}, "notes": ["HSEsol began from r²SCAN's result, and ran on a coarser k-mesh. Its energy is corrected to the usual mesh by the change that r²SCAN shows between the two, which in a metal leaves it uncertain by 5 to 20 meV per atom."], "values": {"volume_Å3_per_atom": 10.94, "density_g_per_cm3": 5.53, "formation_energy_eV_per_atom": -0.627, "band_gap_eV": 0.0, "magnetic_order": "none"}, "structure": {"cell": {"a": 7.262, "c": 4.151}, "sites": [["La", "4g", 0.1837, 0.6837, 0], ["B", "4e", 0, 0, 0.2071], ["B", "4h", 0.4118, 0.9118, 0.5], ["B", "8j", 0.039, 0.173, 0.5]], "relaxed_in": "HSEsol", "starting_structure": "a measured one from the Crystallography Open Database", "before_relaxation": {"space_group": "P4/mbm", "cell": {"a": 7.324, "c": 4.181}, "sites": [["La", "4g", 0.1834, 0.6834, 0], ["B", "4e", 0, 0, 0.2088], ["B", "4h", 0.4116, 0.9116, 0.5], ["B", "8j", 0.0394, 0.1743, 0.5]]}}, "measured": ["Measured at an unlisted temperature: a = 7.324 Å and c = 4.181 Å (Kato et al., Acta Crystallographica B, 1974; COD 2105437). The relaxed volume is 2.4% smaller. In the measured cell, the relaxed fractional coordinates put every atom within 0.01 Å of its measured place."], "notes_on_the_results": {"notes": ["Relaxed LaB₄: space group P4/mbm, 20 atoms in the primitive cell, 10.94 Å³ per atom, 5.53 g/cm³", "Neighbours: La has 18 B at 2.79 to 3.13 Å and 5 La (4 at 3.76 and 1 at 3.77 Å). B1 has 5 B (1 at 1.72 and 4 at 1.77 Å) and 4 La at 2.79 Å. B2 has 3 B (2 at 1.77 and 1 at 1.81 Å) and 6 La (4 at 2.95 and 2 at 3.13 Å). B3 has 5 B (3 at 1.77 and 2 at 1.82 Å) and 4 La (2 at 2.83 and 2 at 2.89 Å).", "Formation energy: −0.627 eV per atom, from double hcp La (space group P6_3/mmc) and α-rhombohedral B (space group R-3m).", "Magnetism: no moments.", "r²SCAN had relaxed the crystal to 11.23 Å³ per atom.", "Band gap (HSEsol): none, as the valence and conduction bands overlap, by at least 0.31 eV."]}, "run_times": {"this_calculation": ["r²SCAN single point, 5 runs (20 atoms): from 7 s (160 k-points, light settings) to 22 s (384 k-points) on 4 vCPUs (AMD EPYC), summing to 58 s.", "r²SCAN single point (20 atoms, 384 k-points): 5 s on 16 vCPUs (AMD EPYC).", "r²SCAN relaxation (20 atoms, 160 k-points, 6 steps): 6 s on 16 vCPUs (AMD EPYC).", "HSEsol relaxation (20 atoms, 54 k-points, 7 steps): 2.7 min on 16 vCPUs (AMD EPYC).", "Together these used 50 vCPU-minutes."]}}